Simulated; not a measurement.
{"formula": "ZrTiPt6", "space_group": "P4/mmm", "property": "optical response and colour of a metal", "method": {"name": "r²SCAN", "program": "dft", "known_error": "In our tests on 21 metals, its reflectance near 633 nm missed the measured one by 4 percentage points in the median, but by 19 to 28 in copper, TiN and AuAl₂, and in an earlier test by 38 in VN."}, "notes": ["The spectrum is that of independent particles, without local fields or spin–orbit coupling. The free electrons' damping isn't calculated, but taken as 0.1 eV. The transitions between bands are smeared by 0.1 eV, and their lifetimes, which would smooth peaks and dips, are left out.", "A reflectance is a flat surface's at normal incidence, and the colour is that of its mirror reflection in daylight. They and ε are means over polarisations. The film is free-standing and has that mean ε, and the sunlight is AM1.5G. The sphere is far smaller than the wavelength, and a value for a range is a mean over photon energy.", "The lowest plasmon is taken as the first energy at which ε₁ rises through zero with an ε₂ under 2, or under 5 if that zero is sharp. The strongest peak of energy loss can lie far higher. Over 8 eV ε₁ often grazes zero, so the plasmon can be many eV wide, and another zero could have counted. Its energy hasn't been tested against measurement."], "structure": {"cell": {"a": 3.975, "c": 7.936}, "sites": [["Zr", "1a", 0, 0, 0], ["Ti", "1b", 0, 0, 0.5], ["Pt", "1c", 0.5, 0.5, 0], ["Pt", "1d", 0.5, 0.5, 0.5], ["Pt", "4i", 0, 0.5, 0.2572]], "relaxed_in": "r²SCAN", "starting_structure": "a calculated one from the Alexandria database"}, "values": {"unscreened_plasma_energy_of_free_electrons_eV": 2.09, "least_unscreened_plasma_energy_over_polarisations_eV": 2.03, "polarisation_of_plasmon_and_onset": "none, as they are those of the mean ε", "lowest_plasmon_eV": 12.35, "interband_onset_eV": null, "reflectance_percent": {"450 nm": 60, "550 nm": 62, "633 nm": 59, "650 nm": 59}, "permittivity_at_633_nm": {"ε1": 22, "ε2": 37}, "interband_ε2": {"0.5 eV": 17, "0.75 eV": 17, "1 eV": 26, "1.25 eV": 32, "1.5 eV": 29, "2 eV": 38, "3 eV": 32, "5 eV": 9.1}, "colour_CIELAB": {"L*": 82, "a*": -2, "b*": 1, "C*": 2}, "sunlight_absorbed_by_an_opaque_piece_percent": 42, "daylight_through_a_10_nm_film_percent": 9, "width_of_hyperbolic_range_eV": 0.0, "absorption_of_a_small_sphere_in_water_um2_per_um3": {"400 to 700 nm": 6.6, "700 to 1350 nm": 2.1}, "mean_interband_ε2_from_800_to_2500_nm": 25}, "ground_state": {"method": "r²SCAN", "program": "dft", "energy_above_hull_meV_per_atom": 14, "magnetic_order": "none"}, "notes_on_the_results": {"notes": ["The free electrons' plasma energy is 2.09 eV (2.1 across c and 2.0 along c). The mean ε₁ first rises through zero at 0.29 eV, but with an ε₂ of 39 that is too damped to count as a plasmon. The lowest zero that is sharp, or has little loss, is the plasmon at 12.35 eV.", "Up to 8 eV, the mean ε₂ of the transitions between bands has a local peak of 43 at 2.2 eV. It is already over 1 at 0.3 eV, the lowest energy that is looked at, so no onset is given. A clear window, in which it stays under 1 just above the plasmon, is looked for only where the plasmon lies under 5 eV.", "The absorption of a small sphere of it in water has no strong, clear peak between 0.5 and 5 eV, but rises to 57 μm² per μm³ by 5 eV. The sphere's plasmon needs ε₁ near −3.5 and a small ε₂."]}, "run_times": {"this_property": ["r²SCAN single point with independent-particle optics (8 atoms, 486 k-points, 147 bands, k·p interpolation between the k-points): 2.1 min on 4 vCPUs (AMD EPYC)."]}}